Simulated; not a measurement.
{"material": "amorphous In₉Se₉₁", "family": "infrared chalcogenide glasses", "design": {"base": "Se", "second": "In", "second_percent": 9, "third": null, "third_percent": 0, "fourth": null, "fourth_percent": 0}, "nominal_atomic_percent": {"In": 9.0, "Se": 91.0}, "method": "A learned potential (a NEP) made 4 melts of about 101 atoms at 1400 K. The DFT code then cooled them on r²SCAN+rVV10's own forces, from 1200 to 300 K at 14 K/ps under 0.3 GPa, at Γ, with large-core PAW datasets, a cutoff of 300 eV, a smearing of 0.15 eV, steps of 10 fs and a loose convergence of the electrons. It then relaxed the atoms and the volume at 0 K, with its usual datasets. The load was chosen to bring six trial glasses near their measured densities when a learned potential cooled them. So fast a quench leaves more disorder than a real glass has, and the composition may really crystallise or unmix. The DFT code calculated the cells in r²SCAN+rVV10 at Γ, without spin. A cell counts as relaxed if no force is over 0.15 eV/Å. A learned potential proposes how the ions follow a strain or a field, and directions in which it slides are pinned. That can leave one cell's modulus a fifth too high. The moduli are Voigt's averages, an upper bound. Neighbours are counted within 0.4 Å of the sum of their covalent radii but not across four-membered rings, and their means are over the atoms. The mean bond length averages each kind of bond's median. The formation energy is from the elements' crystals, in the same build and at the same cutoff but on their own k-meshes, with no correction. The electrons' responses are plain r²SCAN's. ε∞ and the Born charges are by perturbation theory, on a shifted 2×2×2 mesh. The spectrum is the DFT code's, of independent electrons on a 2×2×2 mesh, with the empty bands raised by HSE06's shift. Tauc's line is fitted where α is 100,000 to 400,000 per cm. The index is at 1550 nm, from that spectrum alone. The index leaves out the defects' absorption, below the Tauc gap or under 0.25 eV in r²SCAN. From that cut up to the foot of the range of Tauc's fit, or to 0.2 eV above the cut if that is higher, ε₂ is capped by a curve of Tauc's form, (1 − cut/E)², which is scaled to meet the spectrum there, so that ε₂ falls to zero with no step. That shape is a choice. The index's standard error holds the cut and the cap still. A nearly gapless cell's index can be a fifth from the others'. The gap between a cell's HSE06 levels is left out where its gap at Γ in r²SCAN+rVV10 is under 0.25 eV, as such a cell may have a lower state with spin. In plain r²SCAN the mean gap of the cells whose HSE06 gaps are given is 1.22 eV at Γ, but 1.11 eV on the spectrum's mesh, so a gap at Γ can overstate a cell's band gap.", "check_against_measurements": "None of these values has been checked against measurements.", "density_g_per_cm3": {"mean": 4.47, "standard_error": 0.011, "cells": 4}, "youngs_modulus_gpa": null, "refractive_index": {"mean": 2.68, "standard_error": 0.018, "cells": 4}, "static_dielectric_constant": {"mean": 10.481, "standard_error": 0.146, "cells": 3}, "tauc_gap_ev": {"mean": 1.446, "standard_error": 0.039, "cells": 4}, "mean_coordination": {"mean": 2.318, "standard_error": 0.031, "cells": 4}, "mean_bond_length_angstrom": {"mean": 2.455, "standard_error": 0.007, "cells": 4}, "formation_energy_ev_per_atom": {"mean": -0.049, "standard_error": 0.008, "cells": 4}, "reuss_lower_bound_on_youngs_modulus_gpa": null, "neighbours": {"In": {"Se": {"number": 4.25, "median_distance_angstrom": 2.65}}, "Se": {"In": {"number": 0.417, "median_distance_angstrom": 2.65}, "Se": {"number": 1.711, "median_distance_angstrom": 2.359}}}, "spectrum": {"note": "Near and below the gap it includes the defect states that so fast a quench leaves. There one cell's transition can dominate, and so coarse a mesh can exaggerate it.", "photon_energy_ev": [0.4, 0.9, 1.4, 1.9, 2.4, 2.9, 3.4, 3.9, 4.4], "epsilon_2": [0.0, 1.071, 0.223, 1.177, 4.398, 6.508, 7.945, 8.4, 7.724]}, "each_cells_hse06_gap_between_levels_at_gamma_ev": [1.67, null, 1.851, 1.727], "hse06_shift_of_the_spectrum_ev": 0.532, "each_cells_refractive_index": [2.657, 2.714, 2.642, 2.707], "notes_on_the_results": {"why_null": "Values of youngs_modulus_gpa and reuss_lower_bound_on_youngs_modulus_gpa that aren't known to be sound are left out.", "remarks": ["Cell 2 gave no response to a field. Its gap in r²SCAN is under 0.25 eV, at Γ or on a 2×2×2 mesh, which is too narrow for a response to a field.", "HSE06's highest filled and lowest empty levels at Γ may be a defect's.", "HSE06's shift is how much further apart it puts the six levels on each side of the gap, on average, than r²SCAN does.", "Tauc's line is fitted to the cells' mean r²SCAN spectrum of independent electrons, raised by HSE06's shift, where α is 100,000 to 400,000 cm⁻¹.", "The cells that have a spectrum have a mean density of 4.470 g/cm³.", "The index depends on the place and the shape of its cut. With a linear ramp from 0.2 eV below the cut to 0.2 eV above it, in place of the cap, it would be 2.683."]}, "run_times": ["melt and quench on a learned NEP in LAMMPS, and an anneal on PET-MAD-S 1.6, of which only 4 hot melts are used here, 6 runs (97 to 104 atoms): 812 to 1,282 s each on 4 vCPUs (AMD EPYC, Intel Xeon).", "r²SCAN+rVV10 dynamics in the DFT code, for one of a quench's four stages, 16 runs (98 to 104 atoms): 155 to 230 s each on one H200.", "r²SCAN+rVV10 relaxation, 4 runs (98 to 104 atoms): 137 to 325 s each on 8 vCPUs (AMD EPYC).", "r²SCAN optical spectrum and HSE06 levels in the DFT code, 4 runs (98 to 104 atoms): 183 to 503 s each on 16 vCPUs (AMD EPYC).", "r²SCAN+rVV10 elastic constants in the DFT code, with the ions' moves proposed by the learned potential PET-MAD-S 1.6, 4 runs (98 to 104 atoms): 286 to 540 s each on 16 vCPUs (AMD EPYC, Intel Xeon).", "r²SCAN response to a field in the DFT code, 3 runs (98 to 104 atoms): 626 to 984 s each on 16 vCPUs (AMD EPYC, Intel Xeon).", "r²SCAN+rVV10 force constants in the DFT code, along moves proposed by the learned potential PET-MAD-S 1.6, 3 runs (98 to 104 atoms): 140 to 574 s each on 16 vCPUs (AMD EPYC, Intel Xeon)."]}